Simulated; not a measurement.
{"formula": "MgTaF6", "space_group": "C2/m", "property": "electric field gradients and quadrupole couplings", "method": {"name": "r²SCAN", "program": "dft", "known_error": "In our tests on 74 crystals, none a known magnet or with a U, 83 quadrupole couplings lay typically 10% from the measured ones, but small ones can be far off, and in four salts with nearly degenerate d orbitals Fe's Mössbauer splittings were mostly 1.6 to 3 times too large."}, "notes": ["The gradients are for atoms at rest. Vzz is the tensor's principal value of largest size. A coupling is the size of eQVzz/h, for the isotope's tabulated quadrupole moment Q (Stone, IAEA, INDC(NDS)-0833, 2021). A site's number counts its element's sites in the structure's order.", "Spin–orbit coupling is left out, which can move the gradients at and beside Ta. In our tests it moved some heavy elements' by next to nothing, and Bi's in Bi₂Se₃ by over half.", "The gradients are those of the magnetic state, whose order, uneven filling of the orbitals or slight distortion can give a site a gradient or an asymmetry that the structure's symmetry forbids. Where it makes a site's atoms differ, the largest is given. An NQR line leaves out the hyperfine field of that order, which would split it.", "The remaining notes are on the crystal's structure and ground state.", "The magnetic orders were compared without spin–orbit coupling, which is strong on Ta, and can change which is lowest.", "r²SCAN can choose the wrong magnetic order, or give one to a crystal that really has none."], "caution": "The crystal's structure or ground state is in some doubt; see the notes after the results.", "structure": {"cell": {"a": 8.987, "b": 5.749, "c": 5.218, "beta": 120.56}, "sites": [["Mg", "2a", 0, 0, 0], ["Ta", "2d", 0, 0.5, 0.5], ["F", "4i", 0.2453, 0, 0.3213], ["F", "8j", 0.0485, 0.2436, 0.7852]], "relaxed_in": "r²SCAN", "starting_structure": "a guess, made by putting other elements into a structure that a learned potential had relaxed, and scaling its cell"}, "values": {"sites": {"Mg": {"Vzz_1e21_V_per_m2": 0.078, "asymmetry": 0.6, "Vzz_axis": "at 50° to its shortest bond (to F)", "isotope": "25Mg", "quadrupole_coupling_size_MHz": 0.378, "highest_NQR_line_MHz": 0.107}, "Ta": {"Vzz_1e21_V_per_m2": -14.0, "asymmetry": 0.12, "isotope": "181Ta", "quadrupole_coupling_size_MHz": 1074, "highest_NQR_line_MHz": 230}, "F1": {"Vzz_1e21_V_per_m2": 7.95, "asymmetry": 0.26}, "F2": {"Vzz_1e21_V_per_m2": 7.9, "asymmetry": 0.28}}}, "ground_state": {"method": "r²SCAN", "program": "dft", "energy_above_hull_meV_per_atom": 74, "magnetic_order": "ferromagnetic", "kind_of_order_is_decided_in_this_method": false}, "notes_on_the_results": {"notes": ["The remaining notes are on the crystal's structure and ground state.", "The crystal's relaxation began in space group Fm-3m with 8 atoms in the primitive cell, and didn't keep that symmetry.", "The magnetic order is undecided, since the lowest states are too close to rank with confidence.", "The gap depends on the order: in r²SCAN and on the same k-points, another state, with opposed spins and no net moment, has a gap that is 0.06 eV wider.", "Without a U, the gap in r²SCAN of a compound with moments on an open d shell can be several times too narrow."]}, "run_times": {"this_property": ["r²SCAN single point with electric field gradients (32 atoms, 108 k-points, spin-polarised): 54 s on 16 vCPUs (AMD EPYC)."]}}